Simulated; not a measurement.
{"property": "hyperfine couplings of a paramagnetic defect, as ESR and ENDOR would see them", "host": "monoclinic HfO₂", "formula": "HfO2", "defect": "In on a site of Hf next to Nb on a site of Hf", "symbol": "In_Hf–Nb_Hf", "charge": 1, "spin_S": "1/2", "method": "Every coupling is calculated by DFT, and not measured, in the plane-wave PAW program VASP 6.6.1 (a patched build), with the tensors as in Szász, Hornos, Marsman and Gali (Phys. Rev. B 88, 075202). Each is under its method's name: the screened hybrid HSE06; DD-PBE0, an unscreened hybrid with a share of 1/ε∞ = 0.22 of exact exchange (with ε∞ from r²SCAN in our DFT code); the meta-GGA r²SCAN; or the GGA PBEsol. With less exact exchange a trapped carrier tends to spread further. The cell has 144 sites, on r²SCAN's lattice from our DFT code, with the Γ point alone, a cutoff of 400 eV and the PAW files Hf_sv, In_d, Nb_sv and O. The starting structure and the spin came from an earlier search over sites, shapes and spins, in r²SCAN and HSE06 in our DFT code. HSE06 relaxed it at that spin, aiming at forces under 0.05 eV/Å. Each method was then made self-consistent at that one structure and spin, from HSE06's orbitals. The contact term includes VASP's perturbative term for the core's polarisation at Nb and O, which VASP finds with a GGA's potential in every method. It leaves out the frozen core's polarisation at Hf and In. No quadrupole coupling is given for Hf, as the field gradient there depends too much on the PAW file or on spin–orbit coupling. The calculation is scalar-relativistic, with no spin–orbit coupling, and so has no g shift and no orbital term. It has no vibrations either. Nuclear spins, moments and abundances are from EasySpin's table, after Stone (IAEA INDC(NDS)-0658 and 0650).", "lab_check": "For nuclei other than transition-metal guests' own, the method passed its check against 73 measured couplings of 45 centres: HSE06's median error in a coupling's size was 7%, with 65 within 30%. DD-PBE0's was 7%, r²SCAN's 10% and PBEsol's 19%. HSE06's median error in 16 measured quadrupole couplings' sizes was 8%, and 58 of 71 centres had the point group of their source's model. Signs weren't checked, and many of the measured values were read from abstracts or from others' tables. Another 8 measured centres have no finished calculation.", "known_error": "In tests in HSE06 on a few centres, the largest coupling of the atom with the most spin changed by up to 7% in a cell twice as large (5 centres, in SiC, AlN, Si₃N₄ and HfO₂), by up to 3% with a higher cutoff and finer grids (9 centres), and by under 1% when relaxed further (10). In the first two of those tests, weaker couplings changed by up to 11% and 6%. All of those were at the Γ point. For five more centres in smaller cells of InGaZnO₄, In₂O₃ and ZnO, three of them at a mean-value point, the higher cutoff and finer grids changed none by over 4%. In narrower gaps the spin reaches further, and the errors are larger: for Se⁺ in Si, in PBEsol, 512 sites on a mesh changed the nearest Si's coupling by about 20%, and a weaker one by over a factor of two. Each PAW file was tested on a few small radicals or free ions, against all-electron X2C in PySCF in the same functional, with the coupling's operator by our own code. Each isotope below has VASP's error in a for the worst test with s-like spin, and for the worst with pure p or d spin, whose a comes from polarisation alone, where there was such a test. Those errors are percentages of the all-electron HSE06 value, and a positive one lies on the side away from zero. With p or d spin, much of r²SCAN's and PBEsol's difference from HSE06 in a is this error in the core's treatment, so b and the atoms' spins compare the functionals more fairly. The field gradients weren't tested in that way. Quadrupole couplings of B, Zn, Ga, Ge and In may be somewhat off. Searching 61 defects again, with three times the random moves, found a lower state at 7 of their 183 stable charges (4%).", "definitions": "Couplings are for H = S·A·I, with the state's whole spin S, and include the sign of the isotope's magnetic moment. The isotropic part a is the contact term. The axial part b is half of the dipolar principal value of largest size, so an axial tensor has a + 2b along its axis and a − b across it. At g = 2, 28.0 MHz splits a line by 1 mT. Vzz is the electric field gradient's principal value of largest size, and η is |Vxx − Vyy|/|Vzz|. In the methods other than HSE06, b and Vzz are from the principal values whose axes lie nearest to HSE06's. An atom's spin is the net spin, in electrons, of all the space that is nearer to it than to any other atom, so a vacancy's is shared among its neighbours. The parts by angular momentum are those within its PAW sphere, which misses much of a diffuse orbital and can take in some of a neighbour's. Places are in Å from the defect's middle. They and the axes are in the Cartesian frame of the primitive cell below. A small v is a vacancy.", "structure_in_HSE06": {"in_words": "One Nb lies on a 7-fold site of Hf, with 7 O at 1.88 to 2.26 Å. One In lies on a 7-fold site of Hf, with 7 O at 2.09 to 2.34 Å. Those two atoms are 3.44 Å apart.", "atoms_as_element_x_y_z_spin": ["Nb -0.17 1.12 1.30 0.00", "In 0.17 -1.12 -1.30 0.00", "O 0.98 -0.22 0.66 0.01", "O 1.43 2.25 1.59 0.00", "O -0.80 2.56 -0.04 0.00", "O 0.51 0.54 3.16 0.00", "O -1.70 0.08 2.23 0.00", "O 2.02 -2.04 -1.00 0.02", "O -0.48 -2.52 -2.77 0.00", "O -1.34 0.14 -0.28 0.00", "O -0.91 -2.61 -0.08 0.00", "O 1.47 0.51 -2.03 0.84", "O -1.26 2.69 2.50 0.00", "O -0.89 0.08 -2.99 0.00"]}, "spin_on_all_atoms_by_element": {"HSE06": {"Hf": -0.03, "In": 0.0, "Nb": 0.0, "O": 1.03}, "DD-PBE0": {"Hf": -0.03, "In": 0.0, "Nb": 0.0, "O": 1.03}, "r²SCAN": {"Hf": -0.04, "In": 0.0, "Nb": 0.0, "O": 1.04}, "PBEsol": {"Hf": -0.04, "In": 0.0, "Nb": 0.0, "O": 1.05}}, "isotopes": {"¹¹⁵In": {"I": "9/2", "γ/2π_MHz/T": 9.386, "Q_barn": 0.77, "natural_abundance_percent": 95.71, "tests_on_radicals": {"with s-like spin": {"all_electron_a_in_HSE06_MHz": 3007, "VASP's_error_percent": {"HSE06": -3, "r²SCAN": 0, "PBEsol": 1}}, "with pure p spin": {"all_electron_a_in_HSE06_MHz": -489, "VASP's_error_percent": {"HSE06": -3, "r²SCAN": 2, "PBEsol": -2}}, "VASP's_error_in_b_in_HSE06_percent": 0}}, "⁹³Nb": {"I": "9/2", "γ/2π_MHz/T": 10.452, "Q_barn": -0.32, "natural_abundance_percent": 100.0, "tests_on_radicals": {"with pure d spin": {"all_electron_a_in_HSE06_MHz": -672, "VASP's_error_percent": {"HSE06": -18, "r²SCAN": -32, "PBEsol": -20}}}}, "¹⁷O": {"I": "5/2", "γ/2π_MHz/T": -5.774, "Q_barn": -0.0256, "natural_abundance_percent": 0.038, "tests_on_radicals": {"with s-like spin": {"all_electron_a_in_HSE06_MHz": -275, "VASP's_error_percent": {"HSE06": 3, "r²SCAN": 15, "PBEsol": 6}}, "with pure p spin": {"all_electron_a_in_HSE06_MHz": -58.8, "VASP's_error_percent": {"HSE06": 5, "r²SCAN": 69, "PBEsol": 19}}, "VASP's_error_in_b_in_HSE06_percent": 2}}, "¹⁷⁷Hf": {"I": "7/2", "γ/2π_MHz/T": 1.728, "Q_barn": 3.37, "natural_abundance_percent": 18.6, "tests_on_radicals": {"with pure d spin": "none", "with s-like spin": {"all_electron_a_in_HSE06_MHz": 511, "VASP's_error_percent": {"HSE06": 10, "r²SCAN": 10, "PBEsol": 12}}, "VASP's_error_in_b_in_HSE06_percent": -7}}}, "about_the_shells": "No symmetry was imposed on the runs. The approximate point group has those of the crystal's operations that keep the nearby atoms within 0.07 Å (0.2 Å in a flexible network, if its bonds match), and the main spins and their couplings within 15%, in HSE06 or on a mesh if one was run. Spins and tensors are averaged over it, since the supercell and its k-point often have less symmetry than the defect. Where they split like nuclei by more than that, the group found is too low. A shell is the nuclei of one element that lie about as far from the defect's middle and whose principal values match within about 5% of the largest, by symmetry or by chance. Its values are their mean, and its place, neighbours and axis are those of one of them. Only the defect's own atoms, those with the most spin and the most strongly coupled are given, and none that lies nearly as close to the defect's image in the next cell. The values are for one frozen structure, whose spin can be gathered on fewer atoms than ESR finds. A real centre that hops or tunnels between like distortions shows their average, and one on another of the host's sites may differ.", "approximate_point_group": "C1", "shells": [{"nucleus": "¹¹⁵In", "count": 1, "role": "the defect's own", "place_Å": "0.17 -1.12 -1.30", "from_the_nearest_atom_with_the_most_spin_Å": 2.21, "neighbours": "7 O at 2.09 to 2.34 Å", "spin_on_each_atom": {"HSE06": -0.004, "DD-PBE0": -0.004, "r²SCAN": -0.004, "PBEsol": -0.003}, "spin_in_its_sphere_in_HSE06": {"s": -0.003, "p": -0.005}, "isotropic_a_MHz": {"HSE06": -68.9, "DD-PBE0": -68.4, "r²SCAN": -73.6, "PBEsol": -72.0}, "axial_b_MHz": {"HSE06": -1.71, "DD-PBE0": -1.64, "r²SCAN": -1.69, "PBEsol": -1.1}, "principal_values_in_HSE06_MHz": [-72.3, -68.0, -66.3], "axis_of_b_in_HSE06": "0.66 0.73 -0.20", "quadrupole_coupling_eQVzz/h_MHz": {"HSE06": 109, "DD-PBE0": 108, "r²SCAN": 101, "PBEsol": 98.5}, "η_in_HSE06": 0.69}, {"nucleus": "⁹³Nb", "count": 1, "role": "the defect's own", "place_Å": "-0.17 1.12 1.30", "from_the_nearest_atom_with_the_most_spin_Å": 3.75, "neighbours": "7 O at 1.88 to 2.26 Å", "spin_on_each_atom": {"HSE06": -0.001, "DD-PBE0": -0.001, "r²SCAN": -0.002, "PBEsol": -0.003}, "spin_in_its_sphere_in_HSE06": {"d": -0.001}, "isotropic_a_MHz": {"HSE06": -0.55, "DD-PBE0": -0.62, "r²SCAN": -1.0, "PBEsol": -2.25}, "core's_part_of_a_in_HSE06_MHz": 0.06, "axial_b_MHz": {"HSE06": 0.2, "DD-PBE0": 0.19, "r²SCAN": 0.11, "PBEsol": 0.04}, "principal_values_in_HSE06_MHz": [-0.8, -0.7, -0.14], "axis_of_b_in_HSE06": "-0.39 0.30 0.87", "quadrupole_coupling_eQVzz/h_MHz": {"HSE06": -53.8, "DD-PBE0": -53.6, "r²SCAN": -52.0, "PBEsol": -51.6}, "η_in_HSE06": 0.14}, {"nucleus": "¹⁷O", "count": 1, "role": "the one with the most spin in HSE06", "place_Å": "1.47 0.51 -2.03", "neighbours": "2 Hf at 2.14 to 2.23 Å and 1 In at 2.21 Å", "spin_on_each_atom": {"HSE06": 0.845, "DD-PBE0": 0.826, "r²SCAN": 0.709, "PBEsol": 0.504}, "spin_in_its_sphere_in_HSE06": {"s": 0.012, "p": 0.673}, "isotropic_a_MHz": {"HSE06": -47.1, "DD-PBE0": -44.3, "r²SCAN": -84.4, "PBEsol": -19.2}, "core's_part_of_a_in_HSE06_MHz": 106, "axial_b_MHz": {"HSE06": -125, "DD-PBE0": -122, "r²SCAN": -106, "PBEsol": -73.2}, "principal_values_in_HSE06_MHz": [-296, 78.2, 77.0], "axis_of_b_in_HSE06": "-0.49 0.70 0.51", "quadrupole_coupling_eQVzz/h_MHz": {"HSE06": -14.2, "DD-PBE0": -13.9, "r²SCAN": -11.6, "PBEsol": -6.95}, "η_in_HSE06": 0.17}, {"nucleus": "¹⁷O", "count": 1, "place_Å": "1.83 -0.33 -4.58", "from_the_nearest_atom_with_the_most_spin_Å": 2.71, "neighbours": "3 Hf at 2.04 to 2.19 Å", "spin_on_each_atom": {"HSE06": 0.055, "DD-PBE0": 0.06, "r²SCAN": 0.077, "PBEsol": 0.084}, "spin_in_its_sphere_in_HSE06": {"s": 0.002, "p": 0.051}, "isotropic_a_MHz": {"HSE06": -10.6, "DD-PBE0": -10.2, "r²SCAN": -14.0, "PBEsol": -6.5}, "core's_part_of_a_in_HSE06_MHz": 8.22, "axial_b_MHz": {"HSE06": -9.83, "DD-PBE0": -10.5, "r²SCAN": -13.0, "PBEsol": -13.2}, "principal_values_in_HSE06_MHz": [-30.2, -1.0, -0.54], "axis_of_b_in_HSE06": "-0.19 -0.08 0.98", "quadrupole_coupling_eQVzz/h_MHz": {"HSE06": -1.51, "DD-PBE0": -1.55, "r²SCAN": -1.68, "PBEsol": -1.48}, "η_in_HSE06": 0.96}, {"nucleus": "¹⁷O", "count": 1, "place_Å": "1.93 3.01 -1.01", "from_the_nearest_atom_with_the_most_spin_Å": 2.73, "neighbours": "3 Hf at 2.04 to 2.15 Å", "spin_on_each_atom": {"HSE06": 0.058, "DD-PBE0": 0.063, "r²SCAN": 0.081, "PBEsol": 0.087}, "spin_in_its_sphere_in_HSE06": {"s": 0.002, "p": 0.052}, "isotropic_a_MHz": {"HSE06": -9.85, "DD-PBE0": -9.48, "r²SCAN": -13.6, "PBEsol": -5.5}, "core's_part_of_a_in_HSE06_MHz": 8.53, "axial_b_MHz": {"HSE06": -10.2, "DD-PBE0": -10.9, "r²SCAN": -13.6, "PBEsol": -13.7}, "principal_values_in_HSE06_MHz": [-30.2, 0.53, 0.13], "axis_of_b_in_HSE06": "0.41 0.91 0.02", "quadrupole_coupling_eQVzz/h_MHz": {"HSE06": -1.37, "DD-PBE0": -1.42, "r²SCAN": -1.59, "PBEsol": -1.47}, "η_in_HSE06": 0.48}, {"nucleus": "¹⁷⁷Hf", "count": 1, "place_Å": "3.26 1.65 -1.75", "from_the_nearest_atom_with_the_most_spin_Å": 2.14, "neighbours": "7 O at 2.04 to 2.20 Å", "spin_on_each_atom": {"HSE06": -0.013, "DD-PBE0": -0.014, "r²SCAN": -0.015, "PBEsol": -0.011}, "spin_in_its_sphere_in_HSE06": {"s": -0.001, "p": -0.001, "d": -0.014}, "isotropic_a_MHz": {"HSE06": -18.6, "DD-PBE0": -18.1, "r²SCAN": -17.8, "PBEsol": -13.0}, "axial_b_MHz": {"HSE06": -0.78, "DD-PBE0": -0.75, "r²SCAN": -0.67, "PBEsol": -0.39}, "principal_values_in_HSE06_MHz": [-20.1, -18.4, -17.2], "axis_of_b_in_HSE06": "0.81 0.58 -0.08"}, {"nucleus": "¹⁷⁷Hf", "count": 1, "place_Å": "0.63 1.20 -3.98", "from_the_nearest_atom_with_the_most_spin_Å": 2.23, "neighbours": "7 O at 2.04 to 2.23 Å", "spin_on_each_atom": {"HSE06": -0.012, "DD-PBE0": -0.012, "r²SCAN": -0.012, "PBEsol": -0.009}, "spin_in_its_sphere_in_HSE06": {"p": -0.001, "d": -0.012}, "isotropic_a_MHz": {"HSE06": -14.5, "DD-PBE0": -14.2, "r²SCAN": -14.2, "PBEsol": -11.2}, "axial_b_MHz": {"HSE06": -0.7, "DD-PBE0": -0.68, "r²SCAN": -0.63, "PBEsol": -0.39}, "principal_values_in_HSE06_MHz": [-15.9, -14.2, -13.3], "axis_of_b_in_HSE06": "0.36 -0.49 0.79"}, {"nucleus": "¹⁷O", "count": 1, "place_Å": "2.02 -2.04 -1.00", "from_the_nearest_atom_with_the_most_spin_Å": 2.81, "neighbours": "2 Hf at 2.03 to 2.09 Å and 1 In at 2.09 Å", "spin_on_each_atom": {"HSE06": 0.019, "DD-PBE0": 0.022, "r²SCAN": 0.037, "PBEsol": 0.048}, "spin_in_its_sphere_in_HSE06": {"s": 0.001, "p": 0.018}, "isotropic_a_MHz": {"HSE06": -3.31, "DD-PBE0": -3.31, "r²SCAN": -5.82, "PBEsol": -2.94}, "core's_part_of_a_in_HSE06_MHz": 2.93, "axial_b_MHz": {"HSE06": -3.87, "DD-PBE0": -4.23, "r²SCAN": -6.5, "PBEsol": -7.69}, "principal_values_in_HSE06_MHz": [-11.1, 0.67, 0.44], "axis_of_b_in_HSE06": "-0.08 0.80 -0.59", "quadrupole_coupling_eQVzz/h_MHz": {"HSE06": -1.99, "DD-PBE0": -1.97, "r²SCAN": -1.65, "PBEsol": -1.5}, "η_in_HSE06": 0.48}], "agreement_between_methods": {"about": "Each is against HSE06. The overlap is 1 − Σ|s − s′|/Σ(|s| + |s′|) over all atoms, and is 1 where their spins are the same. The counts and the mean are over the shells above that have a principal value of 5 MHz or more in HSE06, and the mean is of the changes' sizes, in the principal value whose axis lies nearest to that of HSE06's largest. DD-PBE0 has nearly HSE06's share of exact exchange in this host, so their agreement is little test.", "DD-PBE0": {"overlap_of_the_atoms'_spins": 0.98, "shells_with_the_same_sign_of_a": "7 of 7", "same_strongest_shell": true, "mean_change_in_the_largest_principal_value_percent": 3}, "r²SCAN": {"overlap_of_the_atoms'_spins": 0.86, "shells_with_the_same_sign_of_a": "7 of 7", "same_strongest_shell": true, "mean_change_in_the_largest_principal_value_percent": 22}, "PBEsol": {"overlap_of_the_atoms'_spins": 0.67, "shells_with_the_same_sign_of_a": "7 of 7", "same_strongest_shell": true, "mean_change_in_the_largest_principal_value_percent": 27}}, "host_crystal": {"space_group": "P2_1/c", "primitive_cell_Å": ["5.1136 0.0000 -0.0068", "0.0000 5.1816 0.0000", "-0.8647 0.0000 5.2237"], "supercell_matrix": [[-1, 2, -1], [1, 2, 1], [2, -1, -1]], "nearest_image_Å": 12.4}, "run_times": ["a rough start in PBEsol or PBEsol+U, an HSE06 relaxation, and the couplings in HSE06 and then in the three other methods, in VASP (144 atoms): 9,218 s on 16 vCPUs (Intel Xeon)."]}